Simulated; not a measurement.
{"material": "amorphous Hf₇₆Ta₂₄ oxide", "family": "optical oxide films and glasses", "design": {"base": "Hf", "second": "Ta", "second_percent": 24, "third": null, "third_percent": 0, "fourth": null, "fourth_percent": 0}, "nominal_atomic_percent": {"Hf": 24.36, "O": 67.95, "Ta": 7.69}, "method": "The learned potential PET-MAD-S 1.6 cooled 6 melts of about 102 atoms (starting temperature 4200 to 4500 K) at 93 to 99 K/ps, with its pressure corrected to DFT's, to 45% of their starting temperature, and then to 300 K in a few ps. r²SCAN+rVV10 then relaxed each glass's atoms and volume at 0 K. Springs kept the hot anions from pairing. So fast a quench leaves more disorder than a real glass has, and the composition may really crystallise or unmix. VASP then calculated the cells in r²SCAN+rVV10 at one k-point, without spin. A cell counts as relaxed if no force is over 0.15 eV/Å. A learned potential proposes how the ions follow a strain or a field, and directions in which it slides are pinned. That can leave one cell's modulus a fifth too high. The moduli are Voigt's averages, an upper bound. Neighbours are counted within 1.32 times the cation's usual distance to its three nearest anions, and their means are over the cations. The mean bond length averages each kind of bond's median. The formation energy is from the elements' crystals and molecules, whose runs had their own cutoff and k-meshes, with no correction. The electrons' responses are plain r²SCAN's. The spectrum is of independent electrons on a finer mesh, with the empty bands raised by HSE06's shift. Tauc's line is fitted where α is 30,000 to 200,000 per cm, and no gap is given where it ends well below the cells' lowest transitions. The index is at 633 nm, from ε∞ in a finite field, with that spectrum's dispersion.", "check_against_measurements": {"summary": "Against measurements on dense films and bulk glasses of oxides and oxynitrides, this method's mean error, and its root-mean-square error in a change, were: density 1% low and 5% (45 cases); Young's modulus 18% low and 21% (29 cases); index 1% high and 3% (34 cases); dielectric constant κ 3% low and 37% (76 cases); Tauc gap 13% low and 23% (31 cases, and 1 with no value). Over amorphous materials of all sorts, they were 1% high and 2% for 50 bond lengths, and 1% high and 13% for 53 coordination numbers. No formation energy or thermal conductivity was compared.", "properties": {"density": {"bar": "met", "least_change_taken_as_resolved": "12%"}, "Young's modulus": {"bar": "missed, with an error in a change of 21% (23% among films), against a bar of 11% and 64% for predicting no change", "least_change_taken_as_resolved": "26%"}, "refractive index": {"bar": "missed, with an error in a change of 4.1% among films, against a bar of 3.5% and 19% for predicting no change", "least_change_taken_as_resolved": "7%"}, "dielectric constant κ": {"bar": "missed, with an error in a change of 37% (45% among films), against a bar of 15% and 90% for predicting no change", "least_change_taken_as_resolved": "57%"}, "Tauc gap": {"bar": "missed, with an error in a change of 23%, against a bar of 9% and 39% for predicting no change", "least_change_taken_as_resolved": "26%"}, "mean bond length": {"bar": "missed, with an error in a change of 2.7% among films, against a bar of 2% and 22% for predicting no change", "least_change_taken_as_resolved": "4%"}, "mean coordination number": {"bar": "missed, with an error in a change of 13% (15% among films), against a bar of 10% and 69% for predicting no change", "least_change_taken_as_resolved": "17%"}}}, "density_g_per_cm3": {"mean": 9.107, "standard_error": 0.075, "cells": 6}, "youngs_modulus_gpa": {"mean": 146.824, "standard_error": 9.493, "cells": 5}, "refractive_index": {"mean": 2.113, "standard_error": 0.011, "cells": 4}, "static_dielectric_constant": {"mean": 20.407, "standard_error": 0.895, "cells": 4}, "tauc_gap_ev": {"mean": 5.006, "standard_error": 0.04, "cells": 4}, "mean_coordination": {"mean": 6.36, "standard_error": 0.075, "cells": 6}, "mean_bond_length_angstrom": {"mean": 2.085, "standard_error": 0.006, "cells": 6}, "formation_energy_ev_per_atom": {"mean": -3.543, "standard_error": 0.007, "cells": 6}, "reuss_lower_bound_on_youngs_modulus_gpa": 131.822, "neighbours": {"Hf": {"O": {"number": 6.51, "median_distance_angstrom": 2.114}}, "O": {"Hf": {"number": 2.321, "median_distance_angstrom": 2.114}, "Ta": {"number": 0.677, "median_distance_angstrom": 1.986}}, "Ta": {"O": {"number": 5.896, "median_distance_angstrom": 1.986}}}, "spectrum": {"note": "Near and below the gap it includes the defect states that so fast a quench leaves.", "photon_energy_ev": [4.0, 4.5, 5.0, 5.5, 6.0, 6.5, 7.0, 7.5, 8.0], "epsilon_2": [0.0, 0.0, 0.04, 0.397, 1.457, 2.782, 4.004, 4.835, 5.216]}, "notes_on_the_results": {"remarks": ["Cell 1 gave no elastic constants. They came out unstable, which this method's noise can cause.", "HSE06's highest filled and lowest empty levels at Γ, which may be a defect's, lie 5.01, 4.81, 4.73, 4.95 eV apart in the cells. It puts the six levels on each side of the gap 1.09 eV further apart, on average, than r²SCAN does.", "Tauc's line is fitted to the cells' mean r²SCAN spectrum of independent electrons, raised by that much, where α is 30,000 to 200,000 cm⁻¹. α first reaches 10,000 cm⁻¹ at 5.20 eV and 100,000 cm⁻¹ at 5.80 eV.", "The cells' own indices are 2.106, 2.108, 2.144, 2.092, and those cells' mean density is 9.078 g/cm³."]}, "run_times": ["melt and quench on the learned potential PET-MAD-S 1.6 (with VASP's single points, to correct its pressure), 6 runs (100 to 103 atoms): 6,326 to 9,209 s each on 4 vCPUs (AMD EPYC, Intel Xeon).", "r²SCAN+rVV10 relaxation in VASP, 6 runs (100 to 103 atoms): 501 to 1,853 s each on 16 vCPUs (AMD EPYC, Intel Xeon).", "r²SCAN response to a field in VASP, 4 runs (100 to 103 atoms): 961 to 1,873 s each on 16 vCPUs (AMD EPYC, Intel Xeon).", "r²SCAN+rVV10 force constants in VASP, 4 runs (100 to 103 atoms): 586 to 810 s each on 16 vCPUs (AMD EPYC, Intel Xeon).", "r²SCAN+rVV10 elastic constants in VASP, with no result: 1,499 s on 16 vCPUs (AMD EPYC).", "HSE06 levels in VASP, 4 runs (100 to 103 atoms): 308 to 365 s each on 16 vCPUs (AMD EPYC, Intel Xeon).", "r²SCAN optical spectrum in VASP, 4 runs (100 to 103 atoms): 833 to 1,070 s each on 16 vCPUs (AMD EPYC).", "r²SCAN+rVV10 elastic constants in VASP, 5 runs (103 atoms): 929 to 1,603 s each on 16 vCPUs (AMD EPYC, Intel Xeon)."]}